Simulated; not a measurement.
{"formula": "PbScO(AsO4)", "space_group": "C2/c", "property": "band gap", "method": {"name": "HSE06, without phonons or spin–orbit coupling, but for the values that name the coupling", "program": "dft", "known_error": "In our tests on 56 compounds of Tl, Pb or Bi, HSE06 without spin–orbit coupling missed the measured gap by 0.5 eV on average, and was usually too wide."}, "notes": ["HSE06's band edges were sought on its k-mesh, at points where the ground state's bands lie at or near their edges, and where its own levels pointed to a narrower gap. So a place that symmetry doesn't fix is usually taken from those bands, and is only rough.", "The change that spin–orbit coupling makes to the gap is from HSE06 made self-consistent with it.", "In our tests on 16 gaps under 4 eV, HSE06 with the coupling was 0.2 eV narrower than measured on average, and it can be 1 eV narrower in an ionic crystal.", "Coordinates of k are in the reciprocal axes of the conventional cell."], "structure": {"cell": {"a": 7.03, "b": 9.481, "c": 7.408, "beta": 114.04}, "sites": [["Pb", "4e", 0, 0.3111, 0.25], ["Sc", "4a", 0, 0, 0], ["As", "4e", 0, 0.682, 0.25], ["O", "4e", 0, 0.0772, 0.25], ["O", "8f", 0.1001, 0.2131, 0.6215], ["O", "8f", 0.1858, 0.4187, 0.9167]], "relaxed_in": "r²SCAN", "starting_structure": "a calculated one from the Alexandria database"}, "values": {"band_gap_eV": 4.58, "gap_type": "indirect", "valence_top_at": "Γ", "conduction_bottom_at": "near k = (0.37, 0.25, −0.45)", "least_direct_gap_eV": 4.78, "least_direct_gap_at": "near k = (0.29, 0, −0.33)", "band_gap_with_spin_orbit_eV": 4.36, "least_direct_gap_with_spin_orbit_eV": 4.56}, "ground_state": {"method": "r²SCAN", "program": "dft", "energy_above_hull_meV_per_atom": 10, "band_gap_eV": 3.76, "band_gap_with_spin_orbit_eV": 3.56, "magnetic_order": "none"}, "run_times": {"this_property": ["HSE06 single point with band energies, 2 runs (16 atoms): 18 s (3×3×3 k-mesh, bands at 3 k-points) and 25 s (24 k-points, bands at 4 k-points) on 16 vCPUs (Intel Xeon).", "HSE06+SOC single point with band energies (16 atoms, 3×3×3 k-mesh, bands at 3 k-points): 2.4 min on 16 vCPUs (Intel Xeon).", "Together these used 50 vCPU-minutes."]}}